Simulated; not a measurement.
{"formula": "CdCN2", "space_group": "R-3m", "property": "band gap's change with temperature", "method": {"name": "the non-adiabatic theory of Allen, Heine and Cardona, with r²SCAN's electrons and harmonic phonons from displaced atoms in a supercell, and a learned potential's thermal expansion", "program": "VASP 6.6.1, with our DFT code for the Born charges, the electronic permittivity and the expansion's effect on the gap; UPET 0.3.1 for the learned potentials; phonopy 4.13.0 to test the phonons; and our own scripts for the force constants, the longest polar waves, Fröhlich's estimate and the expansion", "known_error": "In our tests on tetrahedral group IV, III–V and II–VI semiconductors, 12 slopes near 300 K were typically 12% off measurement, mostly too gentle, and 15 zero-point shifts 40% off (most against the values in Miglio et al., arXiv:2011.12765), mostly too large in size, but other crystals may err far more: in LiH the method missed nearly all of the gap's measured fall from 0 to 300 K."}, "notes": ["Each shift, and each change of the cell, is from the static crystal, whose atoms are at rest. A band edge's shift is positive upward in energy. The edges' wave vectors are the ground state's, and a real or warm crystal may order its valleys otherwise. Excitons, spin–orbit coupling and the phonons' anharmonicity are left out.", "The thermal expansion is by the quasi-harmonic approximation to first order, in the learned potential PET-OMAD, on a structure that the potential relaxed and DFT didn't. Its strains are put on the cell that is given, and DFT gives their effect on the gap.", "Such potentials' expansions are typically 10 to 20% off measurement, and sometimes far more, and they often err on which axis expands more.", "The phonons were calculated in one supercell, of 108 atoms and with one wave vector for its electrons, and interpolated to a mesh of 28×28×28, with a correction for longer polar waves.", "A broadening of the levels by 20 meV leaves the polar phonons' part of the slope unsure by about 20%, and usually too steep.", "Fröhlich's binding, αħω, is what the field of the polar phonons alone would give a carrier at its band edge, and is only for comparison. Its mass is the square of the mean of √m over directions and over the edge's bands, a polar phonon's energy from the edge.", "A band edge's k is in the reciprocal vectors of the cell that is given.", "The gap at 300 K is the ground state's gap plus the shift, so it has that gap's error.", "The remaining notes are on the crystal's structure and ground state.", "The gap in r²SCAN is typically 20 to 30% too narrow, by our tests."], "caution": "Some of these results are doubtful; see the notes after them.", "structure": {"cell": {"a": 3.547, "c": 14.549}, "sites": [["Cd", "3a", 0, 0, 0], ["C", "3b", 0, 0, 0.5], ["N", "6c", 0, 0, 0.4156]], "relaxed_in": "r²SCAN", "starting_structure": "a measured one from the Crystallography Open Database"}, "values": {"slope_at_300_K_meV_per_K": -1.03, "zero_point_shift_meV": -401, "shift_at_300_K_meV": -581, "change_from_0_to_300_K_meV": -180, "band_gap_at_300_K_in_r²SCAN_eV": 2.2, "by_vibrations_at_a_fixed_lattice": {"slope_at_300_K_meV_per_K": -0.91, "zero_point_shift_meV": -377, "shift_at_300_K_meV": -536}, "by_thermal_expansion": {"slope_at_300_K_meV_per_K": -0.12, "zero_point_shift_meV": -24, "shift_at_300_K_meV": -45}, "valence_edge_at_a_fixed_lattice": {"at": "the zone-boundary point k = (0, 0.5, 1)", "slope_at_300_K_meV_per_K": 0.33, "zero_point_shift_meV": 157, "shift_at_300_K_meV": 216}, "conduction_edge_at_a_fixed_lattice": {"at": "Γ", "slope_at_300_K_meV_per_K": -0.58, "zero_point_shift_meV": -221, "shift_at_300_K_meV": -320}, "frohlich_coupling": {"hole": 2.8, "electron": 2.2}, "frohlich_binding_meV": {"hole": 132, "electron": 106}, "frohlich_mass_m_e": {"hole": 0.99, "electron": 0.66}, "mean_electronic_permittivity": 4.1, "mean_static_permittivity": 10.9, "mean_polar_phonon_meV": 49, "mean_phonon_meV": 65, "rms_displacement_along_one_axis_pm": {"C": {"0 K": 5.8, "300 K": 9.7}, "N": {"0 K": 6.4, "300 K": 11.0}, "Cd": {"0 K": 4.0, "300 K": 10.0}}, "volume_change_in_a_learned_potential_percent": {"0 K": 0.85, "300 K": 1.59}, "axes_change_at_300_K_in_a_learned_potential_percent": {"a": 0.48, "c": 0.62}}, "ground_state": {"method": "r²SCAN", "program": "our DFT code", "energy_above_hull_meV_per_atom": 0, "band_gap_eV": 2.78, "magnetic_order": "none"}, "notes_on_the_results": {"notes": ["A second learned potential, PET-MAD, gives its own expansion, likewise of a structure that it relaxed, which moves the gap by −18 meV at 0 K and −36 meV at 300 K, with a slope of −0.099 meV/K.", "Halving that mesh moves the shifts at 0 and 300 K by 12 and 8 meV, and the slope by 0.02 meV/K.", "Another valley lies close to the valence edge, and may shift differently.", "In VASP's runs for the vibrations, the gap between the wave vectors of the ground state's edges is 2.78 eV before any shift."]}, "run_times": {"this_property": ["Our DFT code, r²SCAN single point, 8 runs (4 atoms): from 3 s (864 k-points) to 5 s (320 k-points) on 4 vCPUs (AMD EPYC), summing to 30 s.", "Our DFT code, r²SCAN DFPT permittivity and Born charges with their ground state (4 atoms, 320 k-points, further k-points of its own for the field's response): 9 s on 4 vCPUs (AMD EPYC).", "The learned potential PET-OMAD, relaxation, and quasi-harmonic phonons in supercells (4-atom unit cell): 61 s on 4 vCPUs (Intel Xeon).", "Our DFT code, r²SCAN single point with band energies, 12 runs (4 atoms, 196 k-points): from 3 s to 5 s (both of those: bands at 50 k-points) on 4 vCPUs (AMD EPYC), summing to 41 s.", "The learned potential PET-MAD, relaxation, and quasi-harmonic phonons in supercells (4-atom unit cell): 80 s on 4 vCPUs (Intel Xeon)."]}}